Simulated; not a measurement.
{"formula": "SrGe(BO3)2", "space_group": "R-3", "property": "lattice thermal conductivity", "of": {"temperature_K": 600}, "method": {"name": "the phonons' Boltzmann equation with three-phonon, four-phonon and isotope scattering, and wave-like tunnelling between branches, on forces from r²SCAN", "program": "The DFT code, phono3py 4.13 and FourPhonon 1.3, with our own scripts for the force constants", "known_error": "In our test of r²SCAN near 300 K on 44 crystals that are bonded in three dimensions, it lay typically 13% above single crystals' measured values and 50% above polycrystals', and one in ten was off by a factor of 2."}, "notes": ["The crystal is taken as perfectly ordered, and any mixing of its elements on one kind of site, as in a solid solution, would usually lower the conductivity, and greatly if their masses differ widely.", "The conductivity is a mean over directions, for the perfect lattice as it is at 0 K, whether or not that survives to this temperature.", "The force constants were fitted to the forces in 142 randomly displaced supercells, with Born charges found by perturbation theory with r²SCAN.", "The strongest bonds set the cubic forces' share, which says little of a loosely held atom.", "The carriers' medians are weighted by the heat that each mode carries, and that of the free path needn't be the product of the other two. These medians follow whichever modes still carry the heat, so more scattering can raise them.", "Branches are counted from the lowest at each wavevector.", "The phonons' mesh has 1,089 wavevectors, and a listed mode's share of the heat is that of all its equivalent wavevectors together. The modes nearest Γ also stand for the longer waves that the mesh misses, so their shares, and those of the lowest frequencies, depend on the mesh.", "Tunnelling between branches is in the conductivity, and is left out of the shares of the heat and of the medians.", "Wavevectors q are in the reciprocal axes of the conventional cell.", "The remaining notes are on the crystal's structure and ground state.", "The gap in r²SCAN is typically 20 to 30% too narrow, by our tests."], "values": {"conductivity_W_per_m_K": 4.8, "conductivity_by_axis_W_per_m_K": {"a": 5.6, "b": 5.6, "c": 3.2}, "isotopically_pure_conductivity_W_per_m_K": 4.9, "conductivity_in_100_nm_grains_W_per_m_K": 3.7, "conductivity_by_axis_within_one_100_nm_grain_W_per_m_K": {"a": 4.4, "b": 4.4, "c": 2.3}, "frequency_below_which_heat_is_carried_in_100_nm_grains_cm-1": {"50%": 92, "90%": 289}, "percent_of_heat_by_the_lowest_three_branches_in_100_nm_grains": 64, "lattice_thermal_diffusivity_mm2_per_s": 1.5, "isochoric_heat_capacity_MJ_per_m3_K": 3.22, "heat_carriers": {"median_free_path_nm": 19, "median_speed_km_per_s": 3.7, "median_lifetime_ps": 4.9, "percent_of_heat_capacity_that_carries_half_the_heat": 0.75}, "frequency_below_which_heat_is_carried_cm-1": {"50%": 73, "90%": 231}, "percent_of_heat_by_frequency_cm-1": {"0 to 50": 23, "50 to 100": 41, "100 to 150": 14, "150 to 200": 9, "200 to 250": 4, "250 to 300": 2, "300 to 350": 1, "350 to 400": 1, "400 to 450": 2, "over 450": 3}, "percent_of_heat_by_branch": {"1": 22, "2": 24, "3": 27, "4": 4, "5": 7, "6": 5, "7 to 30": 12}, "modes_that_carry_the_most_heat": [{"branch": 3, "at": "q = (1/11, 0, 0)", "equivalent_wavevectors": 6, "frequency_cm-1": 62, "speed_km_per_s": 8.2, "lifetime_ps": 14, "percent_of_heat": 8.4}, {"branch": 3, "at": "q = (0, 0, 1/3)", "equivalent_wavevectors": 2, "frequency_cm-1": 38, "speed_km_per_s": 5.5, "lifetime_ps": 42, "percent_of_heat": 3.8}, {"branch": 3, "at": "q = (0, 1/11, 1/3)", "equivalent_wavevectors": 6, "frequency_cm-1": 67, "speed_km_per_s": 7.4, "lifetime_ps": 7.8, "percent_of_heat": 3.2}, {"branch": 2, "at": "q = (1/11, 0, 0)", "equivalent_wavevectors": 6, "frequency_cm-1": 38, "speed_km_per_s": 5.1, "lifetime_ps": 14, "percent_of_heat": 3.1}, {"branch": 3, "at": "q = (1/11, 0, 1/3)", "equivalent_wavevectors": 6, "frequency_cm-1": 73, "speed_km_per_s": 7.5, "lifetime_ps": 6.5, "percent_of_heat": 2.7}, {"branch": 1, "at": "q = (1/11, 0, 1/3)", "equivalent_wavevectors": 6, "frequency_cm-1": 34, "speed_km_per_s": 3.6, "lifetime_ps": 27, "percent_of_heat": 2.7}, {"branch": 2, "at": "q = (1/11, 0, 1/3)", "equivalent_wavevectors": 6, "frequency_cm-1": 36, "speed_km_per_s": 4.6, "lifetime_ps": 17, "percent_of_heat": 2.7}, {"branch": 2, "at": "q = (0, 1/11, 1/3)", "equivalent_wavevectors": 6, "frequency_cm-1": 45, "speed_km_per_s": 5.5, "lifetime_ps": 11, "percent_of_heat": 2.5}], "heat_capacity_weighted_anharmonic_linewidth_percent_of_frequency": 2.7, "cubic_forces_at_classical_thermal_displacements_percent_of_harmonic": 18, "four_phonon_percent_of_heat_carrying_phonons_scattering": 11, "tunnelling_percent_of_conductivity": 9}, "structure": {"cell": {"a": 4.78, "c": 16.407}, "sites": [["Sr", "3a", 0, 0, 0], ["Ge", "3b", 0, 0, 0.5], ["B", "6c", 0, 0, 0.2292], ["O", "18f", 0.02, 0.4158, 0.9008]], "relaxed_in": "r²SCAN", "starting_structure": "a calculated one, made by putting other elements into a structure from the Materials Project or the Crystallography Open Database and relaxing it with the learned potential PET-OMat"}, "ground_state": {"method": "r²SCAN", "program": "dft", "energy_above_hull_meV_per_atom": 14, "magnetic_order": "none"}, "notes_on_the_results": {"notes": ["The conductivity would be 12% higher without four-phonon scattering, and 1% lower in the relaxation-time approximation.", "Our own correction for the longest sound waves, which phono3py's mesh samples poorly, gives 12% of the conductivity.", "The grains' walls are taken to scatter every phonon. The conductivity in grains includes 0.41 W/(m K) of tunnelling, which was calculated again with the walls' scattering added to the modes' widths. The values by axis within one grain include tunnelling.", "Tunnelling isn't calculated again for the mean values without four-phonon scattering and with one isotope of each element, but is held at 0.41 W/(m K).", "By the fitted force constants, the lowest optical mode at Γ is 130 cm⁻¹, moving the atoms mostly perpendicular to c, with 65% of its kinetic energy on Sr, 21% on O and 12% on Ge; and the lowest mode of the waves that double the cell, at q = (0, 1/2, 1), is 81 cm⁻¹, moving the atoms mostly perpendicular to c, with 68% of its kinetic energy on Sr, 15% on O and 14% on Ge. A mode can be low because its atoms are heavy, so these shares needn't show which atom is held most loosely.", "A separate calculation of its harmonic spectrum, by frozen waves, found no imaginary mode at its own wavevectors."]}, "run_times": {"this_property": ["Drawing of randomly displaced supercells: 2 s on 4 vCPUs (AMD EPYC).", "r²SCAN single point, 140 runs: from 7 s (30 atoms, 6 k-points) to 22 s (50 atoms, 2×2×2 k-mesh) on 4 vCPUs (AMD EPYC), summing to 33 min.", "r²SCAN single point, 6 runs (50 atoms, 12 k-points): 5 to 11 s each on 16 vCPUs (AMD EPYC), summing to 51 s.", "r²SCAN DFPT permittivity and Born charges with their ground state (10 atoms, 98 k-points, further k-points of its own for the field's response): 9 s on 16 vCPUs (AMD EPYC).", "phono3py and FourPhonon, phonon Boltzmann transport with three-phonon scattering and randomly sampled four-phonon processes, after a fit of force constants to given forces (10 atoms, 1,089 three-phonon q-points): 3.4 min on 16 vCPUs (AMD EPYC).", "Together these used 3.3 vCPU-hours."]}}